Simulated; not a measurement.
{"formula": "Pd8Sn2Sb", "space_group": "Immm", "property": "Mössbauer parameters", "of": {"nucleus": "119Sn"}, "method": {"name": "r²SCAN", "program": "dft", "known_error": "In our tests its isomer shifts missed 27 measured ones by 0.12 mm/s on average, and its splittings were typically a quarter off, and too large for tin(II)."}, "notes": ["The parameters are for atoms at rest. Velocities are for the γ ray of 23.87 keV. The splitting has the sign of eQVzz, for the excited level's tabulated quadrupole moment Q of −132 mb (Stone, IAEA, INDC(NDS)-0833, 2021).", "The isomer shift is against CaSnO₃ or SnO₂, from the density at the nucleus by a straight line that is fitted to the measured shifts of 27 sites. How well it ranks similar crystals hasn't been tested.", "Spin–orbit coupling is left out, which can move the gradients at and beside Sn and Sb. In our tests it moved some heavy elements' by next to nothing, and Bi's in Bi₂Se₃ by over half."], "structure": {"cell": {"a": 4.136, "b": 7.384, "c": 12.146}, "sites": [["Pd", "4g", 0, 0.2921, 0], ["Pd", "4i", 0, 0, 0.1527], ["Pd", "8l", 0, 0.2355, 0.3382], ["Sn", "4j", 0.5, 0, 0.3212], ["Sb", "2b", 0, 0.5, 0.5]], "relaxed_in": "r²SCAN", "starting_structure": "a calculated one from the Alexandria database"}, "values": {"sites": {"Sn": {"isomer_shift_mm_per_s": 1.54, "quadrupole_splitting_mm_per_s": 0.27, "Vzz_1e21_V_per_m2": -3.14, "asymmetry": 0.54, "Vzz_axis": "along b"}}}, "ground_state": {"method": "r²SCAN", "program": "dft", "energy_above_hull_meV_per_atom": 39, "magnetic_order": "none"}, "notes_on_the_results": {"notes": ["By Löwdin's projections, Sn's valence shell holds 1.36 s and 2.69 p electrons, of which the p orbital along the axis of Vzz holds 0.94 electrons, and the two across it 0.88 each on average. These counts move charge from anions to cations, so they compare only between sites with like neighbours, and to about 0.03 electron. In our tests an imbalance of under 0.2 electron followed the gradient poorly. In a few test crystals an s electron was worth about +3.6 mm/s of shift, and a p electron −0.4."]}, "run_times": {"this_property": ["r²SCAN single point with electric field gradients (11 atoms, 1,080 k-points): 35 s on 16 vCPUs (Intel Xeon).", "r²SCAN single point with electric field gradients (11 atoms, 480 k-points): 42 s on 4 vCPUs (Intel Xeon).", "r²SCAN single point (11 atoms, 480 k-points): 65 s on 4 vCPUs (Intel Xeon).", "Together these used 16 vCPU-minutes."]}}